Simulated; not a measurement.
{"series": "A metal's adatom takes a ligand from the terrace and desorbs (the metal and its face: Ti on Ti(0001); the element that it takes: I; its other ligands, which are O atoms: 0; the atoms of that element on the cell's terrace: 4)", "what_changes": "the atoms of that element that it already has", "about": "These values are gathered from the members' own records, and the series may have further members that aren't given here. A pair of members is compared in the methods that have both. The methods disagree on it if two put it in opposite orders, each by more than any stated margin, and it's otherwise too close to tell if one is within that margin. Signs are counted likewise. A percentage is null where the mean size is within the margin. Agreement between methods doesn't show that they're right.", "quantities": [{"quantity": "the barrier to the ligand's uptake, from the lowest earlier minimum, in eV", "methods_and_checks": ["Plane-wave PAW DFT on slabs in the DFT code, with no zero-point terms. A learned potential proposed the structures, r²SCAN+rVV10 converged them, and any other method is a single point on those. This sort of step hasn't been checked against measurements. In a related check of 14 measured bonds of H, O, Cl and I atoms to metals, r²SCAN+rVV10 overbound by a mean 12% (28% in the four with a halogen), where RPBE erred by 5%. The methods' agreement is therefore also counted without them. Each member's path starts from just one arrangement. So a difference of several tenths of an eV, or as much as a barrier itself, may only reflect the side from which the ligand comes, or a missed path."]}, {"quantity": "the reaction energy of the ligand's uptake, to the lowest adsorbed product found, in eV"}, {"quantity": "the desorption energy of the lowest adsorbed product found, in eV"}, {"quantity": "the reaction energy, to the product in the gas, in eV", "methods_and_checks": ["Plane-wave PAW DFT on slabs in the DFT code, with no zero-point terms. A learned potential proposed the structures, r²SCAN+rVV10 converged them, and any other method is a single point on those. This sort of step hasn't been checked against measurements. In a related check of 14 measured bonds of H, O, Cl and I atoms to metals, r²SCAN+rVV10 overbound by a mean 12% (28% in the four with a halogen), where RPBE erred by 5%. The methods' agreement is therefore also counted without them."], "agreement": {"margin": 0.03, "rev-vdW-DF2 against r²SCAN+rVV10": {"on_each_pair's_order": {"agree": 3, "disagree": 0}, "mean_difference": 0.29, "mean_absolute_difference_as_percent_of_the_mean_size": 5.1}, "RPBE against r²SCAN+rVV10": {"on_each_pair's_order": {"agree": 2, "disagree": 1}, "mean_difference": -1.99, "mean_absolute_difference_as_percent_of_the_mean_size": 34.8}}}]}